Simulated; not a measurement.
{"formula": "Zr2Pt2GaBi", "space_group": "I-42d", "property": "point defect", "of": {"defect": "Pt vacancy"}, "method": {"name": "HSE06 supercell at one k-point, with the atoms held where r²SCAN left them after a search in PBEsol, and corrected for its size", "program": "VASP 6.6.1, with our DFT code for the band gap and the permittivities, our DFT code for the step to the valence-band top, and pydefect 0.10.1 for the correction", "known_error": "This sort of defect wasn't checked systematically, but donors' levels deeper than 0.1 eV were 0.3 eV from measured ones on average, and anion vacancies' 0.5 eV. Any check of this hybrid's levels against measurement, here or in the notes, used r²SCAN's step from the supercell's highest filled level to the valence-band top. None was repeated with the hybrid's own step, which is used here. That step is calculated in our DFT code, and is taken to be the same in VASP."}, "notes": ["The remaining notes are on the crystal's structure and ground state.", "In an intermetallic compound, boride, carbide or silicide of a transition metal, the gap in r²SCAN can be too wide as well as too narrow.", "With spin–orbit coupling a gap in r²SCAN is usually too narrow, so it needn't be nearer the real one than the gap without."], "caution": "Some of these results are doubtful; see the notes after them.", "structure": {"cell": {"a": 6.359, "c": 12.672}, "sites": [["Zr", "8c", 0, 0, 0.2442], ["Pt", "8d", 0.2343, 0.25, 0.125], ["Ga", "4a", 0, 0, 0], ["Bi", "4b", 0, 0, 0.5]], "relaxed_in": "r²SCAN", "starting_structure": "a calculated one from the Open Quantum Materials Database"}, "values": {"host_band_gap_eV": 1.25, "stable_charges": [0], "further_charges_may_be_stable": true, "transition_levels": []}, "ground_state": {"method": "r²SCAN", "program": "our DFT code", "energy_above_hull_meV_per_atom": 0, "magnetic_order": "none"}, "notes_on_the_results": {"notes": ["Charges from +2 to −4 were calculated, in a supercell of 60 atoms whose images lie 11.9 Å apart. There, at one mean-value k-point, away from Γ, VASP relaxed 17 defect structures with PBEsol, and then, with r²SCAN, the best at each charge that the defect held. A relaxation stops, often at its first step in the second functional, once it is predicted to gain under 4 meV more in the first or 8 meV in the second, and that gain is counted. One that runs out of steps may have up to 50 meV left. The size correction (after Kumagai and Oba) uses a static permittivity of 22.", "VASP then ran HSE06 on four of the defect's structures and on the perfect cell, with the atoms held. Those are the states that were stable in r²SCAN or might become so, and the hybrid hasn't tested any other charge. The valence-band top is the perfect cell's highest level, moved by HSE06's own step from its k-point to the true top, and the gap of 1.2 eV is HSE06's by our DFT code. These values leave out spin–orbit coupling, which narrows the ground state's gap by 0.14 eV. The step from the perfect cell's highest filled level to the valence-band top is 0.19 eV, by two HSE06 runs in our DFT code on r²SCAN's structures: the perfect supercell at its one k-point, and the crystal's own cell on a k-mesh. Having only one k-point shifts that level, usually downwards through the exact exchange, and counting the step from it cancels that error.", "A carrier is widely spread in the hybrid. In so small a cell its exchange with itself and the size correction then make its level too deep, so that isn't settled.", "A charge of +1 isn't counted, since its last carriers are probably the band's own, which only so small a cell holds near the defect.", "As the Fermi level rises through the gap, the defect's charge seems to go from +1 to 0. (+1/0) isn't settled, and came out 0.02 eV above the valence-band top and 1.23 eV below the conduction-band bottom. No negative state was found to be stable in the gap (though the crossing (0/−4) lies only 0.04 eV inside the conduction band).", "Counting from the valence-band top, the study from r²SCAN's energies, in the same gap, has no level in the gap.", "At a charge of 0, its 4 nearest Zr (at first 2.65 to 2.85 Å away) move about 0.15 Å inwards, its 2 nearest Ga (at first 2.69 Å away) move by under 0.05 Å on average, and its 2 nearest Bi (at first 2.81 Å away) move about 0.1 Å inwards. At a charge of +1, with one unpaired electron and 58% of the atoms' spin on four Zr and two Ga, its 4 nearest Zr (at first 2.65 to 2.85 Å away) move about 0.1 Å inwards, its 2 nearest Ga (at first 2.69 Å away) move by under 0.05 Å on average, and its 2 nearest Bi (at first 2.81 Å away) move about 0.1 Å inwards.", "At a charge of +1 a carrier has a wide orbital, which in so small a cell gains up to 0.10 eV too much by exchange with itself, so it may be bound that much less."]}, "run_times": {"this_property": ["Our DFT code, r²SCAN single point (12 atoms, 32 k-points): 12 s on 4 vCPUs (AMD EPYC).", "Our DFT code, HSE06 single point with band energies (12 atoms, 75 k-points, bands at 1 k-point): 83 s on 16 vCPUs (AMD EPYC).", "Our DFT code, r²SCAN single point with band energies (12 atoms, 75 k-points, bands at 4 k-points): 15 s on 4 vCPUs (AMD EPYC).", "Our DFT code, r²SCAN DFPT Γ-point phonons, permittivity and Born charges with their ground state (12 atoms, 5×5×5 k-mesh, further k-points of its own for the field's response): 84 s on 16 vCPUs (AMD EPYC).", "pydefect, finite-size charge corrections, 27 runs: 2 to 3 s each on 4 vCPUs, summing to 68 s.", "Our DFT code, HSE06 single point of the perfect supercell for the step to the valence-band top (60 atoms, 1 k-point): 43 s on 16 vCPUs (Intel Xeon).", "Our DFT code, HSE06 single point with band edges for the step to the valence-band top (12 atoms, 100 k-points): 56 s on 16 vCPUs (Intel Xeon).", "Its runs, timed or not, include those on the perfect crystal, and the semilocal search for the defect's structures."]}}